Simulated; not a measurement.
{"formula": "MoC", "space_group": "P6_3/mmc", "property": "relaxed structure and ground state", "method": {"name": "revPBE", "program": "dft", "in_general": "The crystal is relaxed with density functional theory in a plane-wave PAW code, using revPBE, a GGA functional, with spin. DFT starts from a learned potential's guess (PET-MAD or PET-OMat) where that lies near the starting structure, and from the starting structure too where the guess goes far. A few collinear magnetic orders are tried wherever a moment survives, and the relaxation keeps the starting symmetry unless such an order lowers it. All this is at 0 K, for perfectly ordered crystals, without zero-point energy, spin–orbit coupling, a Hubbard U or long-range dispersion forces."}, "structure": {"cell": {"a": 3.021, "c": 10.725}, "sites": [["Mo", "4f", "1/3", "2/3", 0.6199], ["C", "2a", 0, 0, 0], ["C", "2c", "1/3", "2/3", 0.25]], "relaxed_in": "revPBE", "starting_structure": "a calculated one from the Materials Project", "before_relaxation": {"space_group": "P6_3/mmc", "cell": {"a": 2.993, "c": 10.93}, "sites": [["Mo", "4f", "1/3", "2/3", 0.6212], ["C", "2a", 0, 0, 0], ["C", "2c", "1/3", "2/3", 0.25]]}}, "values": {"volume_Å3_per_atom": 10.6, "density_g_per_cm3": 8.46, "formation_energy_eV_per_atom": 0.114, "band_gap_eV": 0.0, "magnetic_order": "none"}, "notes_on_the_results": {"notes": ["Relaxed MoC: space group P6_3/mmc, 8 atoms in the primitive cell, 10.60 Å³ per atom, 8.46 g/cm³", "Neighbours: Mo has 6 C (3 at 2.17 and 3 at 2.23 Å) and 10 Mo (1 at 2.79, 6 at 3.02 and 3 at 3.11 Å) [MoC₆ octahedron, angles 85 to 93°]. C1 has 6 Mo at 2.17 Å. C2 has 6 Mo at 2.23 Å.", "DFT ends in this structure both from the starting structure and from a learned potential's guess.", "Formation energy: 0.114 eV per atom, from bcc Mo (space group Im-3m) and graphite (space group P6_3/mmc).", "Magnetism: no moments. No lower state came from starting with parallel or opposed spins.", "Band gap (revPBE): none, so it is a metal. The density of states at the Fermi level, averaged over about 0.1 eV, is 0.69 per eV per atom."]}, "run_times": {"this_calculation": ["The learned potential PET-MAD, first guess at the structure, which DFT may not use (8 atoms): 12 s on 4 vCPUs (AMD EPYC).", "revPBE single point, 12 runs: from 3 s (8 atoms, 192 k-points, spin-polarised) to 9 s (16 atoms, 288 k-points, spin-polarised, light settings) on 4 vCPUs (AMD EPYC), summing to 60 s.", "revPBE relaxation, 4 runs (8 atoms): from 4 s (576 k-points, 2 steps) to 6 s (1,280 k-points, 5 steps) on 4 vCPUs (AMD EPYC), summing to 20 s.", "revPBE single point with band energies (8 atoms, 676 k-points, bands at 216 k-points): 7 s on 4 vCPUs (AMD EPYC).", "Together these used 6.6 vCPU-minutes."]}}